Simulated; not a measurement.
{"step": "CH3NH2* → CH2NH2* + H*", "face": "C54-TiSi₂(111)", "about": "Part of a network of reactions for the thermal atomic layer deposition of TiSi2 on itself. The slab was cut from the crystal at rev-vdW-DF2's lattice (a = 4.805, b = 8.267, c = 8.541 Å), and is 6.9 Å thick, with its lowest 42% of atoms held and Si outermost. In rev-vdW-DF2 it had the lowest surface energy of 26 endings of 9 low-index faces that aren't polar, each in its smallest cell, at chemical potentials midway between those of the film's equilibria with its two neighbouring solids. In rev-vdW-DF2's tests of this slab with Cl, CO and an adatom, a finer k-mesh than the energies' moved an energy of adsorption by up to 0.01 eV (1.1%), a wider cell (where the site was the same) by 0.006 eV (0.5%), and more held layers by 0.04 eV (3.5%), where the percentages are of those energies' mean size. The film is taken to be this form of the crystal, though it may grow in another, or be amorphous.", "method": "Plane-wave PAW DFT in our DFT code. rev-vdW-DF2 made the structures and vibrations, from starts that learned potentials proposed, and r²SCAN+rVV10, optB88-vdW and RPBE are single points on those structures. optB88-vdW is close kin to rev-vdW-DF2, so their agreement shows little, and RPBE has no dispersion, so it binds large fragments too weakly. A star marks what is adsorbed. Each fragment is alone in its cell on a clean face, where a film that grows is crowded and rough. Energies are electronic, with no zero-point energy unless they say so. The slab is Ti24Si48, with its lowest 30 atoms held, in a cell of 1.36 nm² by 22.5 Å, with a dipole correction. Its k-mesh is 2×2 shifted for structures and 3×3 for energies, which are extrapolated from a Gaussian smearing of 0.2 eV. Each energy had a search for lower electronic states. rev-vdW-DF2's also tested for a magnet, and the other methods have spin only where it found one. Wavenumbers are with the slab held still, so by the reduced mass the stretch of a bond to one of its atoms is too low, by up to about half where that atom is much the lighter. Reactants and products are each at their lowest found, and apart, from runs that aren't among those timed here. Free molecules and solids were relaxed in rev-vdW-DF2 too, in cells and meshes of their own, and each method has one cutoff for them and the slab. Atoms count as bonded within 1.22 times the sum of their covalent radii plus 0.1 Å, and hollows of different stacking aren't told apart.", "search": "The learned potential PET-MAD began 18 scans and 40 guesses with the bonds half made, and refined the lowest, which it also tried at 24 other places. Another learned potential climbed from 32 copies of the lowest tops. DFT tried 2 of the lowest paths, and a lower one may exist. Moves between sites and conformers are taken to be faster than the step. One calculator jumped between all these structures, which is the likely cause of any warning on its trajectory's energy.", "known_errors": ["Against 15 barriers of small molecules on Ru, Rh, Ir and NiAl, derived from measurements (three are those of functionals that match molecular beams, one of them RPBE), the mean absolute error was 0.41 eV (46% of the mean size) in rev-vdW-DF2, 0.50 (55%) in r²SCAN+rVV10, 0.35 (39%) in optB88-vdW and 0.16 (18%) in RPBE. On average rev-vdW-DF2 put the 7 from the gas 0.56 eV (77%) too low, the 5 splittings on the surface 0.29 eV (31%) too low and the 3 recombinations 0.28 eV (22%) too high. In rev-vdW-DF2, 29 differences between them of over 0.2 eV (0.87 on average) were 58% off, and 86% had the right sign. So rev-vdW-DF2 missed our pass mark (0.2 eV and 25%, with differences under 50% off and 85% right in sign). RPBE met it. Trends between faces are barely tested. No measured case had a halogen, a precursor or a large ligand, or was on Mo or a silicide.", "A random 162 steps were searched again on PET-MAD alone, about three times as hard and from another seed. In rev-vdW-DF2 its top was over 0.1 eV lower (about 14% of a typical barrier) in 24, and that much higher in 11. Only 10 of the lower ones were converged saddles that lead to the products, and those were at most 0.5 eV lower.", "As a test of the program alone, VASP made r²SCAN+rVV10 single points on the same structures for 1099 steps of smaller fragments without spin. Its barriers differed from our DFT code's by a mean 0.004 eV (0.6% of their mean size), and by at most 0.03."], "outcome": "The top is a saddle that was converged on DFT's forces, with a negative curvature along its mode. DFT relaxations from its two sides gave the structures before and after it. Those could stop at 0.05 eV/Å, so either may be a shelf and no true minimum.", "top_above_the_reactants_eV": {"rev-vdW-DF2": 1.35, "r²SCAN+rVV10": 1.44, "optB88-vdW": 1.43, "RPBE": 1.46, "range": "0.11 eV, 8% of their mean size (0.09 eV without RPBE)"}, "top_above_the_free_molecule_eV": {"rev-vdW-DF2": 0.49, "r²SCAN+rVV10": 0.5, "optB88-vdW": 0.56, "RPBE": 1.23, "range": "0.74 eV, 106% of their mean size (0.07 eV without RPBE)", "signs": "agree"}, "reaction_energy_eV": {"rev-vdW-DF2": 0.22, "r²SCAN+rVV10": 0.23, "optB88-vdW": 0.25, "RPBE": 0.33, "range": "0.11 eV, 43% of their mean size (0.03 eV without RPBE)", "signs": "agree"}, "rates": {"about": "By transition-state theory, at kT/h over the highest in free energy of the top and the two sides, with no tunnelling, diffusion or count of equivalent paths. Where two fragments meet, a constant is per site, and is to be multiplied by both coverages. The adsorbate's atoms vibrate harmonically on a rigid slab, with imaginary modes and those under 50 cm⁻¹ raised to that, which understates the entropy of what is loosely bound.", "°C": [200, 300, 400], "forward": {"rev-vdW-DF2_zero_point_change_to_the_top_eV": -0.17, "rev-vdW-DF2_prefactor_over_the_top_at_300_°C_per_s": "1.0e+12", "log10_rate_constant_per_s": {"rev-vdW-DF2": [-0.6, 1.7, 3.2], "r²SCAN+rVV10": [-1.5, 0.9, 2.5], "optB88-vdW": [-1.4, 1.0, 2.6], "RPBE": [-1.8, 0.6, 2.4], "range": [1.2, 1.1, 0.8], "range_without_RPBE": [0.9, 0.8, 0.7]}}, "backward": {"rev-vdW-DF2_zero_point_change_to_the_top_eV": -0.04, "rev-vdW-DF2_prefactor_over_the_top_at_300_°C_per_s": "4.5e+12", "log10_rate_constant_per_s": {"rev-vdW-DF2": [1.1, 3.1, 4.6], "r²SCAN+rVV10": [0.1, 2.3, 3.9], "optB88-vdW": [0.5, 2.7, 4.2], "RPBE": [1.0, 3.0, 4.5], "range": [1.0, 0.8, 0.7], "range_without_RPBE": [1.0, 0.8, 0.7]}}, "from_the_gas": {"about": "Of an ideal gas that is trapped at every collision, and then either leaves or takes this step, on 15 sites a nm².", "collisions_per_site_and_s_at_10_Pa": [14000.0, 13000.0, 12000.0], "log10_chance_per_collision": {"rev-vdW-DF2": [-9.3, -8.5, -7.9], "r²SCAN+rVV10": [-9.5, -8.6, -8.0], "optB88-vdW": [-10.0, -9.1, -8.4], "RPBE": [-17.3, -15.0, -13.4], "range": [8.0, 6.5, 5.5], "range_without_RPBE": [0.7, 0.6, 0.5]}}}, "in_rev-vdW-DF2": {"apart": {"CH3NH2*": "N to 1 Ti", "CH2NH2*": "C to 1 Si; N to 1 Ti", "H*": "H to 1 Si and 1 Ti"}, "along_the_path": {"before": {"eV_against_the_top_on_the_structures_mesh": -1.33, "parting_C1–H4_Å": 1.1, "bonded": "N to 1 Si"}, "top": {"eV_against_the_top_on_the_structures_mesh": 0.0, "parting_C1–H4_Å": 1.67, "bonded": "C to 1 Ti; H to 1 Si and 1 Ti; N to 1 Si"}, "after": {"eV_against_the_top_on_the_structures_mesh": -0.05, "parting_C1–H4_Å": 2.04, "bonded": "C to 1 Ti; H to 1 Si and 1 Ti; N to 1 Si"}}, "at_the_top": {"bonds_to_the_slab_Å": {"C1–Ti(s)": [2.46], "H4–Si(s)": [1.7], "H4–Ti(s)": [1.83], "N5–Si(s)": [2.03]}, "own_bonds_Å": {"C1–H2": 1.1, "C1–H3": 1.1, "C1–N5": 1.49, "N5–H6": 1.03, "N5–H7": 1.03}, "bader_charge_e": -0.74, "bader_charges_e": {"C1": 0.02, "H2": 0.03, "H3": 0.01, "H4": -0.39, "N5": -1.17, "H6": 0.37, "H7": 0.38}, "work_function_eV": {"clean": 4.68, "with_it": 3.95}, "d_band_centre_of_the_bonded_atoms_when_clean_eV": 1.13, "largest_move_of_a_slab_atom_Å": 0.15, "wavenumbers_cm-1": "471i 132 174 295 340 393 622 672 836 920 992 1014 1143 1245 1406 1480 1551 2955 3026 3268 3343", "structure_Å": "C1 0.00 0.00 1.59; H2 -0.93 0.55 1.75; H3 0.04 -0.86 2.27; H4 0.81 -0.92 0.46; N5 1.14 0.94 1.82; H6 1.09 1.44 2.72; H7 2.04 0.43 1.79; Ti(s) -0.20 -0.14 -0.86; Si(s) 1.73 -1.70 -0.74; Si(s) 1.09 2.01 0.10"}}, "notes": ["No barrier was sought between the gas and its adsorbed state."], "run_times": ["a search for a fragment's poses with the learned potential PET-MAD (79 atoms): 164 s on 16 vCPUs (AMD EPYC).", "a search for a step's saddles with the learned potential PET-MAD (79 atoms): 1,261 s on 16 vCPUs (AMD EPYC).", "rev-vdW-DF2 search for a saddle and its ends in our DFT code, with the learned potential PET-MAD choosing the steps (79 atoms): 475 s on 16 vCPUs (AMD EPYC).", "rev-vdW-DF2 relaxation of a slab in our DFT code (72 atoms): 25 s on 16 vCPUs (AMD EPYC).", "rev-vdW-DF2 single point on a slab in our DFT code, with a search for lower electronic states, 3 runs (72 to 79 atoms): 15 to 279 s each on 16 vCPUs (AMD EPYC).", "r²SCAN+rVV10 single point on a slab in our DFT code, with a search for lower electronic states, 2 runs (72 to 79 atoms): 68 to 182 s each on 16 vCPUs (AMD EPYC).", "optB88-vdW single point on a slab in our DFT code, with a search for lower electronic states, 2 runs (72 to 79 atoms): 23 to 53 s each on 16 vCPUs (AMD EPYC).", "RPBE single point on a slab in our DFT code, with a search for lower electronic states, 2 runs (72 to 79 atoms): 31 to 54 s each on 16 vCPUs (AMD EPYC).", "searches for saddles and their ends with a learned potential, and not DFT (79 atoms): 33 s on one shared H100.", "rev-vdW-DF2 force constants of an adsorbate by finite differences in our DFT code, 2 runs (79 atoms): 254 to 347 s each on 16 vCPUs (AMD EPYC)."]}